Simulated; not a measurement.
{"formula": "Ti3Co2Si4", "space_group": "C2/m", "property": "plasma frequency and Fermi velocity", "method": {"name": "r²SCAN", "program": "The DFT code and BoltzTraP2 26.3.1", "known_error": "In our tests on 28 metals, its plasma frequencies missed the measured ones by 13% in the median and were mostly too high, most of all in the magnets Fe and FeSn, at 1.7 and 2.6 times the measured."}, "notes": ["BoltzTraP2 interpolated the bands from 4673 irreducible k-points. The sums over the Fermi surface are at 300 K, without spin–orbit coupling. The plasma frequency is Drude's, unscreened. All electrons are taken to have one mean free path λ, which isn't calculated. Correlations that make electrons heavier are left out.", "These are the figures of the magnetic order that is given, and can change much with that order.", "The remaining notes are on the crystal's structure and ground state.", "r²SCAN puts the magnetic metals Cr, Fe and Co too low in energy beside many of their compounds, so one that has been made can seem unstable, most of all where that element is among its competing phases.", "r²SCAN can give a metal moments that are too large, or that the real one lacks, and can choose the wrong order."], "structure": {"cell": {"a": 9.428, "b": 3.809, "c": 7.232, "beta": 110.49}, "sites": [["Ti", "2a", 0, 0, 0], ["Ti", "4i", 0.3705, 0, 0.3095], ["Co", "4i", 0.316, 0, 0.6407], ["Si", "4i", 0.081, 0, 0.3995], ["Si", "4i", 0.2862, 0, 0.9292]], "relaxed_in": "r²SCAN", "starting_structure": "a calculated one from the Alexandria database"}, "values": {"plasma_frequency_eV": 1.64, "rms_fermi_velocity_1e5_m_per_s": 1.94, "resistivity_times_mean_free_path_1e-16_ohm_m2": 38.1, "lowest_plasma_frequency_eV": 1.45, "highest_plasma_frequency_eV": 1.81, "resistivity_times_mean_free_path_along_best_axis_1e-16_ohm_m2": 34.1, "resistivity_times_mean_free_path_along_worst_axis_1e-16_ohm_m2": 44.0}, "ground_state": {"method": "r²SCAN", "program": "dft", "energy_above_hull_meV_per_atom": 81, "magnetic_order": "antiferromagnetic"}, "notes_on_the_results": {"notes": ["The plasma frequency is 1.81 eV at 9° from the normal to the bc plane, 1.64 along b and 1.45 at 9° from c, with a root mean square of 1.64. On their own k-mesh, these sums have 0.37 states per eV and atom at the Fermi level.", "The resistivity times λ is 34.1 × 10⁻¹⁶ Ω m² at 8° from the normal to the bc plane, 37.5 along b and 44.0 at 8° from c, with a harmonic mean of 38.1."]}, "run_times": {"this_property": ["r²SCAN single point with band energies, 21 runs (18 atoms, 384 k-points, spin-polarised): from 31 s (bands at 95 k-points) to 2.9 min (bands at 320 k-points) on 16 vCPUs, summing to 36 min.", "BoltzTraP2, band interpolation and Boltzmann transport, 4 runs (18 atoms, 16 bands): from 3 s (95 irreducible k-points) to 18 s (1,704 irreducible k-points) on 4 vCPUs (AMD EPYC), summing to 34 s.", "BoltzTraP2, band interpolation and Boltzmann transport (18 atoms, 16 bands, 4,673 irreducible k-points): 54 s on 32 vCPUs (Intel Xeon).", "Together these used 10 vCPU-hours."]}}